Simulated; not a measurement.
{"formula": "CsK2TeCl", "space_group": "Cmcm", "property": "electric field gradients and quadrupole couplings", "method": {"name": "r²SCAN+rVV10", "program": "dft", "known_error": "In our tests on 74 crystals, 83 quadrupole couplings of various elements lay typically 10% from the measured ones, and within 25% four times in five, though small ones can be far off."}, "notes": ["The gradients are for atoms at rest. Vzz is the tensor's principal value of largest size. A coupling is the size of eQVzz/h, for the isotope's tabulated quadrupole moment Q (Stone, IAEA, INDC(NDS)-0833, 2021).", "Spin–orbit coupling is left out, which can move the gradients at and beside Te. In our tests it moved some heavy elements' by next to nothing, and Bi's in Bi₂Se₃ by over half.", "The remaining notes are on the crystal's structure and ground state.", "The gap in r²SCAN+rVV10 is typically 20 to 30% too narrow, by our tests."], "caution": "Some of these results are doubtful; see the notes after them.", "values": {"sites": {"Cs": {"Vzz_1e21_V_per_m2": -4.03, "asymmetry": 0.59, "isotope": "133Cs", "quadrupole_coupling_size_MHz": 0.334, "highest_NQR_line_MHz": 0.069}, "K": {"Vzz_1e21_V_per_m2": -1.56, "asymmetry": 0.21, "isotope": "39K", "quadrupole_coupling_size_MHz": 2.27, "highest_NQR_line_MHz": 1.14}, "Te": {"Vzz_1e21_V_per_m2": 6.51, "asymmetry": 0.87}, "Cl": {"Vzz_1e21_V_per_m2": -1.14, "asymmetry": 0.32, "Vzz_axis": "at 18° to its shortest bond (to K)", "isotope": "35Cl", "quadrupole_coupling_size_MHz": 2.25, "highest_NQR_line_MHz": 1.15}}}, "structure": {"cell": {"a": 5.019, "b": 16.934, "c": 10.118}, "sites": [["Cs", "4c", 0, 0.4422, 0.25], ["K", "8f", 0, 0.1716, 0.0651], ["Te", "4c", 0, 0.7541, 0.25], ["Cl", "4a", 0, 0, 0]], "relaxed_in": "r²SCAN+rVV10", "starting_structure": "a calculated one from the Alexandria database"}, "ground_state": {"method": "r²SCAN+rVV10", "program": "dft", "energy_above_hull_meV_per_atom": 74, "magnetic_order": "none"}, "notes_on_the_results": {"notes": ["By Löwdin's projections, Cl's p orbital along the axis of Vzz holds 1.91 electrons, and the two across it 1.88 each on average. These counts move charge from anions to cations, so they compare only between sites with like neighbours, and to about 0.03 electron. In our tests an imbalance of under 0.2 electron followed the gradient poorly.", "Where the asymmetry is near 1, Vzz's sign and axis say little."]}, "run_times": {"this_property": ["r²SCAN+rVV10 single point with electric field gradients (10 atoms, 96 k-points): 48 s on 4 vCPUs (Intel Xeon).", "r²SCAN+rVV10 single point (10 atoms, 96 k-points): 51 s on 4 vCPUs (Intel Xeon).", "Together these used 6.6 vCPU-minutes."]}}